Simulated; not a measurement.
{"fragment": "CH3O", "formula": "CH3O", "covered_by": "CO*, 6 in the cell, or 6.0 a nm²", "face": "Rh(111)", "about": "Part of a network of reactions for the thermal atomic layer deposition of Rh on itself. The slab was cut from the crystal at rev-vdW-DF2's lattice (a = 3.811 Å), and is 6.6 Å thick, with its lowest 50% of atoms held. In rev-vdW-DF2's tests of this slab with Cl, CO and an adatom, a finer k-mesh than the energies' moved an energy of adsorption by up to 0.01 eV (0.6%), a wider cell (where the site was the same) by 0.04 eV (2.1%), and more held layers by 0.06 eV (3.0%), where the percentages are of those energies' mean size. The clean slab has no moment in rev-vdW-DF2, but r²SCAN+rVV10 has a magnetic state that is 3 meV an atom lower, which isn't used.", "method": "Plane-wave PAW DFT in our DFT code. rev-vdW-DF2 made the structures and vibrations, from starts that learned potentials proposed, and r²SCAN+rVV10, optB88-vdW and RPBE are single points on those structures. optB88-vdW is close kin to rev-vdW-DF2, so their agreement shows little. RPBE has no dispersion, so it binds large fragments too weakly, to the slab and to each other. A star marks what is adsorbed. Energies are electronic, with no zero-point energy unless they say so. PET-MAD ran with D3 dispersion. The slab is Rh64, with its lowest 32 atoms held, in a cell of 1.01 nm² by 22.5 Å, with a dipole correction. Its k-mesh is 2×2 shifted for structures and 3×3 shifted for energies, which are extrapolated from a Gaussian smearing of 0.2 eV. Each energy had a search for lower electronic states. rev-vdW-DF2's also tested for a magnet, and the other methods have spin only where it found one. In a bond or a structure the slab's atoms are marked (s) and the layer's (l), and z is from the slab's highest atom under the layer alone. Atoms count as bonded within 1.22 times the sum of their covalent radii plus 0.1 Å, and hollows of different stacking aren't told apart. Wavenumbers are with the slab held still, so by the reduced mass the stretch of a bond to one of its atoms is too low, by up to about half where that atom is much the lighter. The layer is held still too, so the stretch of a heavy atom's bond to one of its light atoms can be several times too low. The layer's copies are spectators, and whatever the equation names is added to them. Every structure has that same count, which stay whole on the slab but are arranged anew, and its energy is taken against the layer alone, as its own search arranged it, which needn't be the lowest way. What is added can squeeze the spectators into the rest of a small cell, which can cost more than on a wide face at this coverage. Only a metal atom that is added, bare or in a complex, may bond to spectators, and not if one of its ligands is their like. Any other bond to one counts as another species, and so as another step. Whether such a layer would form, or last at a process's temperature, isn't tested here.", "the_layer_alone_in_rev-vdW-DF2": {"copies_by_their_bonds": {"C to 3 Rh": 6}}, "known_errors": ["Against 9 binding energies of H, O and small molecules on Ru, Rh and Ir, derived from measurements, the mean absolute error was 0.33 eV (29% of the mean size) in rev-vdW-DF2, 0.49 (43%) in r²SCAN+rVV10, 0.33 (29%) in optB88-vdW and 0.29 (25%) in RPBE. In rev-vdW-DF2, all of them were too strong. RPBE's error is mostly that of NH₃ and two alkanes, which it binds too weakly or not at all. In rev-vdW-DF2, 7 differences between them of over 0.2 eV (0.61 on average) were 25% off, and 100% had the right sign. So rev-vdW-DF2 missed our pass mark (0.2 eV and 25%, with differences under 50% off and 85% right in sign). Trends between faces are barely tested. No measured case had a halogen, a precursor or a large ligand, or was on Mo or a compound.", "That check is of clean faces. Among spectators only two values were checked, water's binding among O on Ru and CO's barrier to burning among O on Rh (with 0.44 of a layer, against the measured 0.5), and the mean absolute error was 0.18 eV (20% of the mean size) in rev-vdW-DF2, 0.33 (37%) in r²SCAN+rVV10, 0.18 (21%) in optB88-vdW and 0.27 (30%) in RPBE. These are too few for a pass.", "A lower arrangement may exist. A fragment that is no step's reactant has seldom had such a start.", "Of 161 random states and tops on covered faces, a search twice as long from another seed found one lower by over 0.1 eV for 29 (18%), by 1.12 eV at most, and only a higher one for 25. It found one for 1 of the 2 that had none.", "In 14 random cases with no spin in the narrower cells, VASP's r²SCAN+rVV10 gave the saddles' heights over their two ends within 0.008 eV of this program's on average (1.0% of their mean size), and 0.04 eV at worst."], "search": "The learned potential PET-MAD relaxed 56 starts, and then 32 changes to the lowest. Some were set aside, as it broke up (4 starts). Another learned potential relaxed the lowest again. DFT relaxed 5 of the proposed structures.", "reaction": "CH4(g) + H2O(g) → CH3O* + 1.5 H2(g)", "its_energy_eV": {"covered": {"rev-vdW-DF2": 0.61, "r²SCAN+rVV10": 0.54, "optB88-vdW": 0.51, "RPBE": 1.58, "range": "1.07 eV, 132% of their mean size (0.10 eV without RPBE)", "signs": "agree"}, "clean": {"rev-vdW-DF2": 0.84, "r²SCAN+rVV10": 0.79, "optB88-vdW": 0.76, "RPBE": 1.68}}, "rise_from_the_clean_face_eV": {"rev-vdW-DF2": -0.23, "r²SCAN+rVV10": -0.25, "optB88-vdW": -0.25, "RPBE": -0.1, "range": "0.15 eV, 72% of their mean size (0.02 eV without RPBE)", "signs": "agree"}, "in_rev-vdW-DF2": {"bonded": "O to 3 Rh", "bonded_on_the_clean_face": "O to 3 Rh", "bonds_to_the_slab_Å": {"O5–Rh(s)": [2.1, 2.13, 2.14]}, "own_bonds_Å": {"C1–H2": 1.1, "C1–H3": 1.1, "C1–H4": 1.1, "C1–O5": 1.45}, "bader_charge_e": -0.3, "bader_charges_e": {"C1": 0.43, "H2": 0.07, "H3": 0.07, "H4": 0.07, "O5": -0.94}, "work_function_eV": {"the_layer_alone": 6.9, "with_it": 6.38}, "wavenumbers_cm-1": "114 129 151 298 335 342 935 1118 1119 1407 1410 1416 2944 3035 3039", "to_the_nearest_spectators_Å": ["H3–O(l) 2.88", "H2–O(l) 2.88", "O5–C(l) 3.20"], "structure_Å": "C1 0.00 0.00 2.79; H2 0.89 -0.56 3.10; H3 -0.92 -0.53 3.09; H4 0.02 1.02 3.21; O5 0.01 0.10 1.35; Rh(s) -1.35 0.96 -0.05; Rh(s) 0.01 -1.37 -0.15; Rh(s) 1.37 0.97 -0.05; O(l) -2.55 -2.83 2.50; O(l) 2.56 -2.83 2.51; C(l) -2.72 1.79 1.35"}, "run_times": ["a search for a fragment's layers with the learned potential PET-MAD (104 atoms): 1,546 s on 16 vCPUs (AMD EPYC).", "anneals by molecular dynamics, and relaxations with a learned potential, and not DFT (76 atoms): 81 s on one shared H100.", "relaxations with a learned potential, and not DFT, 2 runs (76 to 81 atoms): 2 to 3 s each on one shared H100.", "rev-vdW-DF2 relaxation of a slab in our DFT code, 9 runs (76 to 81 atoms): 43 to 188 s each on 16 vCPUs (AMD EPYC).", "rev-vdW-DF2 single point on a slab in our DFT code, with a search for lower electronic states, 4 runs (76 to 81 atoms): 33 to 411 s each on 16 vCPUs (AMD EPYC).", "a search for a fragment's poses with the learned potential PET-MAD (69 atoms): 113 s on 16 vCPUs (AMD EPYC).", "a search for a fragment's poses among spectators with the learned potential PET-MAD (81 atoms): 270 s on 16 vCPUs (AMD EPYC).", "r²SCAN+rVV10 single point on a slab in our DFT code, with a search for lower electronic states, 2 runs (76 to 81 atoms): 175 to 191 s each on 16 vCPUs (AMD EPYC).", "optB88-vdW single point on a slab in our DFT code, with a search for lower electronic states, 2 runs (76 to 81 atoms): 56 to 73 s each on 16 vCPUs (AMD EPYC).", "RPBE single point on a slab in our DFT code, with a search for lower electronic states, 2 runs (76 to 81 atoms): 45 to 50 s each on 16 vCPUs (AMD EPYC).", "rev-vdW-DF2 force constants of an adsorbate by finite differences in our DFT code (81 atoms): 470 s on 16 vCPUs (AMD EPYC)."]}